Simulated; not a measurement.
{"formula": "AgTeO4", "space_group": "Cccm", "property": "refractive index and optical absorption", "method": {"name": "r²SCAN by independent particles, moved to HSE06's gap, without excitons, local fields, phonons or spin–orbit coupling", "program": "dft", "known_error": "We have no test on magnets, and in our tests on 54 other crystals with direct gaps over 1.2 eV, it missed the refractive index measured below the gap by 3% on average."}, "notes": ["The onsets share the error of HSE06's gap. We have no test on such magnets, and in our tests on 44 magnetic insulators of 3d metals HSE06 missed the measured gap by 0.7 eV on average.", "Coordinates of k are in the reciprocal axes of the conventional cell.", "The remaining notes are on the crystal's structure and ground state.", "r²SCAN can choose the wrong magnetic order, or give one to a crystal that really has none."], "caution": "Some of these results are doubtful; see the notes after them.", "values": {"refractive_index_at_long_wavelengths": 2.6, "electronic_permittivity": 6.92, "refractive_index_at_589_nm": 2.28, "refractive_index_at_589_nm_by_polarisation": {"along a": 2.16, "along b": 2.03, "along c": 2.65}, "birefringence_at_long_wavelengths": 0.961, "birefringence_at_589_nm": 0.615, "abbe_number": null, "onset_of_direct_absorption_at_1_per_μm_eV": 1.75, "onset_above_band_gap_eV": 0.0, "onset_of_direct_absorption_at_10_per_μm_eV": 1.79, "direct_absorption_at_589_nm_per_μm": 70, "efficiency_of_an_ideal_solar_cell_0.5_μm_thick_by_direct_absorption_percent": 28.2}, "structure": {"cell": {"a": 5.388, "b": 10.87, "c": 5.956}, "sites": [["Ag", "4e", 0.25, 0.25, 0], ["Te", "4a", 0, 0, 0.25], ["O", "8h", 0, 0.1756, 0.25], ["O", "8l", 0.2402, 0.0056, 0]], "relaxed_in": "r²SCAN", "starting_structure": "a calculated one from the Alexandria database"}, "ground_state": {"method": "r²SCAN", "program": "dft", "energy_above_hull_meV_per_atom": 80, "magnetic_order": "antiferromagnetic"}, "notes_on_the_results": {"notes": ["Every transition is moved up by 1.35 eV, which makes the least direct gap 1.75 eV, as in HSE06. That is also its band gap.", "The transition across r²SCAN's least direct gap, at the zone-boundary point k = (0.5, 0.5, 0.5), is forbidden or nearly so: its Kane energy 2|p|²/m is under 0.01 eV. No transition at that point up to 3.0 eV higher has a mean Kane energy of 1 eV. But absorption is strong just above that gap, so the transition across the least direct gap doesn't describe the edge.", "The polarisations' onsets lie close together: their spread, from where one reaches 1 per μm to where all do, is 0.02 eV.", "Up to 9 eV, the mean ε₂, smoothed by 0.1 eV, has peaks of 22 at 2.0 eV, 3.6 at 2.9 eV, 3.3 at 4.4 eV and 1.5 at 7.7 eV.", "Light of 589 nm lies above the direct gap, so the index there is the real part of a complex one, which we haven't tested and which can change fast with the wavelength. The mean index doesn't rise from 656 nm to 486, where it is 4.50 and 1.13, so it has no Abbe number.", "The mean indices, the absorption, its onsets and the efficiency are from n and k averaged over the three principal polarisations, whose permittivities are the eigenvalues of the complex tensor. The electronic permittivity is the mean of those eigenvalues in the static limit, and so needn't be the mean index squared. At 589 nm the three polarisations have indices of 2.03, 2.16 and 2.65, and coefficients 4πk/λ of 3.2, 99 and 108 per μm. Where the polarisations differ much, a real film or powder can be far from their mean, depending on its grains' size and orientation. Strong transitions at lower photon energies push at least one polarisation's ε₁ near or below zero there. Local fields and those transitions' lifetimes would move and weaken that resonance, so the values at this wavelength are only rough.", "Sunlight (AM1.5G) offers 21.2 mA/cm² above the band gap of 1.75 eV, of which a film 500 nm thick on a mirror, with no reflection at its front, absorbs 21.2. With only the radiative loss of a perfect absorber with that gap, a film's efficiency would be 28.2%. That is as uncertain as the absorption near the edge.", "The shift exceeds the gap that it corrects, so the strength of the absorption near the edge is uncertain. Where that absorption is strong, the index is uncertain too, even at long wavelengths. In a magnet one shift for all transitions is crude, and those within an ion's own shell, which colour many such crystals, are missing. If p, d or f levels of Te form a band edge, spin–orbit coupling mixes them, which can brighten a weak or forbidden transition, though not one that parity forbids.", "The remaining notes are on the crystal's structure and ground state.", "The crystal's relaxation began in space group P2/m with 12 atoms in the primitive cell, and ended within 0.03 Å of the higher symmetry of space group Cccm.", "The crystal lies 80 meV per atom above another structure of this formula, one built by analogy with a form of AgNpO₄, in space group P2_1/c.", "Without a U, the gap in r²SCAN of a compound with moments on an open d shell can be several times too narrow."]}, "run_times": {"this_property": ["HSE06 single point with band energies (12 atoms, 48 k-points, bands at 7 k-points, spin-polarised): 33 s on 16 vCPUs (AMD EPYC).", "r²SCAN single point with independent-particle optics (12 atoms, 240 k-points, 120-point k-mesh for the optics, 97 bands, k·p interpolation between the k-points, spin-polarised): 32 s on 16 vCPUs (AMD EPYC).", "r²SCAN single point with independent-particle optics (12 atoms, 240 k-points, 1 k-point for the optics, 15 empty bands, spin-polarised): 28 s on 16 vCPUs (AMD EPYC).", "Together these used 25 vCPU-minutes."]}}